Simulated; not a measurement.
{"formula": "CsSr2PaS5", "space_group": "Immm", "property": "band gap", "method": {"name": "HSE06, without phonons or spin–orbit coupling, but for the values that name the coupling", "program": "dft", "known_error": "In our three tests on gaps that end in an empty f level, HSE06 without spin–orbit coupling lay 0 to 1.1 eV above the measured optical gap."}, "notes": ["HSE06's band edges were sought on its k-mesh, at points where the ground state's bands lie at or near their edges, and where its own levels pointed to a narrower gap. So a place that symmetry doesn't fix is usually taken from those bands, and is only rough.", "The change that spin–orbit coupling makes to the gap is from HSE06 made self-consistent with it.", "Coordinates of k are in the reciprocal axes of the conventional cell.", "The remaining notes are on the crystal's structure and ground state.", "Few compounds of Pa have been made, so a missing competing phase is likelier than usual."], "structure": {"cell": {"a": 5.165, "b": 7.537, "c": 14.11}, "sites": [["Cs", "2a", 0, 0, 0], ["Sr", "4j", 0.5, 0, 0.2877], ["Pa", "2c", 0.5, 0.5, 0], ["S", "2d", 0.5, 0, 0.5], ["S", "8l", 0, 0.2313, 0.361]], "relaxed_in": "r²SCAN+rVV10", "starting_structure": "a calculated one from the Alexandria database"}, "values": {"band_gap_eV": 2.52, "gap_type": "indirect, but nearly direct", "valence_top_at": "zone-boundary point k = (0.5, 0, 0.5)", "conduction_bottom_at": "near k = (0.4, 0, 0)", "least_direct_gap_eV": 2.55, "least_direct_gap_at": "zone-boundary point k = (0.5, 0, 0.5)", "band_gap_with_spin_orbit_eV": 2.4, "gap_type_with_spin_orbit": "direct, or nearly so", "least_direct_gap_with_spin_orbit_eV": 2.4}, "ground_state": {"method": "r²SCAN+rVV10", "program": "dft", "energy_above_hull_meV_per_atom": 59, "band_gap_eV": 1.75, "band_gap_with_spin_orbit_eV": 1.58, "magnetic_order": "none"}, "notes_on_the_results": {"notes": ["At their nearest, the two edges' k-points lie 0.25 Å⁻¹ apart."]}, "run_times": {"this_property": ["HSE06 single point with band energies, 2 runs (9 atoms): 35 s (16 k-points, bands at 3 k-points) and 99 s (45 k-points, bands at 7 k-points) on 16 vCPUs (Intel Xeon).", "HSE06+SOC single point with band energies (9 atoms, 16 k-points, bands at 3 k-points): 2.5 min on 16 vCPUs (Intel Xeon).", "Together these used 75 vCPU-minutes."]}}